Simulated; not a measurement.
{"formula": "Y3ScIn4", "space_group": "P4/mmm", "property": "barrier to an atom's migration", "of": {"atom": "In", "mechanism": "interstitial", "path": "the easiest"}, "method": {"name": "r²SCAN in a supercell, on paths from nudged elastic bands in the learned potential PET-OMat", "program": "The DFT code, with UPET 0.3.1 and ASE 3.30 for the paths", "known_error": ""}, "notes": ["The barrier is the least energy, above the lowest form of one isolated interstitial, at which the hops that were found join into an endless path. The energy to make the interstitial, its binding to other defects, and zero-point motion are left out.", "The potential's own figures and the hops' lengths come from structures that the learned potential PET-OMat relaxed and DFT didn't. The potential was trained on PBE.", "Within one search, any second potential only recalculates the energies, with no atom moved, and its figures aren't given here.", "An element's sites are numbered in the order in which the structure lists them.", "The search follows a limited number of forms and hops, and can miss a lower path.", "Fixed settings of the search for hops, unless a run says otherwise: BFGS relaxes the defect's forms to 0.015 eV/Å or for 150 steps, whichever comes first. Each hop is first relaxed halfway along, in up to 5 of the roomiest ways past the atoms in between. Only hops that may bear on a barrier, and a few more, get a band, by one of those ways. Another way gets one only if its middle lies below that band's top, so a lower way can be missed. A band starts with 5 to 9 images between its ends, and has springs of 1 eV/Å² and the improved tangent. FIRE moves it to 0.3 eV/Å or for 25 steps, and then, with its top image climbing and looser limits for the others, to 0.04 eV/Å or for 80 steps. A band that passes a resting place is split there. A top image that hasn't settled is then moved on its own, by BFGS. A hop is given up if its ends relax to other places, if over 0.12 eV/Å is left on its top image, or if an atom jumps over 2.2 Å between images. In a larger cell BFGS relaxes each form and saddle to 0.01 eV/Å or for 110 steps, with a saddle kept from moving along its unstable mode, or along its band if none is found. It counts as lost there if its fastest atom's distance to one of its 4 nearest neighbours changes by over 0.3 Å. Any band still running 120 minutes into the search is stopped, and so is any relaxation at 180 minutes.", "Fixed settings of the denser bands in PET-OMat: up to 12 hops that still have no saddle, and may decide the easiest path or the barrier that was asked for, get such bands from two starts, and keep the lower. Those have 7 to 35 images between their ends, whatever number the run has set, and springs of 5 eV/Å². FIRE moves them whole for up to 250 steps, and only then do their top images climb, by BFGS. They are given up 220 minutes into the search, and in this potential the search's other two limits on time are 180 minutes longer than usual.", "Fixed settings of DFT's correction of a hop: it takes up to 10 quasi-Newton steps, which start from the potential's force constants and move no atom over 0.2 Å. They end once the next is predicted to change the energy by under 0.02 eV, or 0.06 after the last that is allowed, and that change is added. A saddle whose first forces reach 0.15 eV/Å (rms) is also tested by a step off it, if any step is left.", "The remaining notes are on the crystal's structure and ground state.", "Another structure of this formula, one from Alexandria in space group P4/mmm too, with much the same sites, lies 6 meV per atom below the crystal."], "caution": "Some of these results are doubtful; see the notes after them.", "values": {"barrier_eV": 0.73, "path_crosses_the_crystal": "in the ab plane", "hops_calculated_in_DFT": [{"between": "form C and form C", "only_turns_in_place": true, "atoms_move_by_Å": [1.36, 1.22], "saddle_above_the_lowest_form_eV": 0.37}, {"between": "form C and form C", "atoms_move_by_Å": [2.23, 1.36, 1.36], "saddle_above_the_lowest_form_eV": 0.72}, {"between": "form C and form C", "atoms_move_by_Å": [2.49, 1.36, 1.36], "saddle_above_the_lowest_form_eV": 0.73}, {"between": "form A and form A", "atoms_move_by_Å": [1.83, 1.29, 1.29], "saddle_above_the_lowest_form_eV": 0.82}, {"between": "form B and form C", "atoms_move_by_Å": [1.94, 1.3, 1.24], "saddle_above_the_lowest_form_eV": 1.04}, {"between": "form B and form B", "atoms_move_by_Å": [2.01, 1.28, 1.28], "saddle_above_the_lowest_form_eV": 1.09}], "energy_above_the_lowest_form_eV": {"form A": 0.0, "form B": 0.07, "form C": 0.12, "form D": 0.3}, "neighbours_of_the_atom_that_moves_farthest": {"at_the_limiting_saddle": "3 Sc at 2.72 to 3.05 Å and 4 In at 2.74 to 3.15 Å", "nearest_other_atom_there": "Y at 3.29 Å"}, "by_the_learned_potential_alone": {"barrier_without_size_correction_eV": 0.43, "energies_along_the_limiting_hop_without_size_correction_eV": [0.07, 0.25, 0.41, 0.43, 0.38, 0.43, 0.36, 0.22, 0.07], "limiting_hop_bows_by_Å": 0.7}}, "structure": {"cell": {"a": 3.666, "c": 15.133}, "sites": [["Y", "1a", 0, 0, 0], ["Y", "2g", 0, 0, 0.2595], ["Sc", "1b", 0, 0, 0.5], ["In", "2h", 0.5, 0.5, 0.1302], ["In", "2h", 0.5, 0.5, 0.3895]], "relaxed_in": "r²SCAN", "starting_structure": "a calculated one from the Alexandria database"}, "ground_state": {"method": "r²SCAN", "program": "dft", "energy_above_hull_meV_per_atom": 27, "magnetic_order": "none"}, "notes_on_the_results": {"notes": ["The supercell has 72 atoms and repeats every 11.0 Å, with the crystal's lattice held. The interstitial is neutral, since the crystal is a metal. PET-MAD was tried first, but didn't reach the saddle of a hop that might decide the barrier.", "As the potential relaxes it in this supercell, without DFT, the interstitial can rest in several forms. Form A is a pair of In atoms 2.58 Å apart, in place of one on a site of In1. Form B, which is 0.03 eV higher, is a pair of In atoms 2.58 Å apart, in place of one on a site of In1. Form C, which is 0.07 eV higher, is a pair of In atoms 2.59 Å apart, in place of one on a site of In2. Form D, which is 0.21 eV higher, is a pair of In atoms 2.57 Å apart, in place of one on a site of In2.", "The search found no way from form A onto the endless path that is as low as the path itself, whose forms lie about 0.1 eV or more above that one. That difference is part of the barrier, which therefore suits interstitials that have had time to settle among their forms. One that is already on the path moves more easily.", "The barrier isn't corrected for the strain between the defect and its periodic copies, which is often worth 0.1 eV. The potential's correction, from a cell of 288 atoms (21.7 Å), wasn't applied, since the potential misses r²SCAN's energy for a form or saddle here by over 0.2 eV. With the larger cell's energies, the potential's own barrier would go from 0.43 to 0.56 eV. No elastic band was run there, and its forms and saddles were only relaxed again, so one of them may have turned into another.", "In the potential, and before any correction for the cell's size, the limiting hop has a resting place on the way, 0.05 eV below the saddle.", "On the potential's interstitial and saddle, r²SCAN found forces of 0.07 eV/Å (rms). Relaxing them in r²SCAN moved atoms by up to 0.10 Å. That took 1 step for the interstitial and 1 step for the saddle.", "Of 40 candidate hops, the potential has a finished band for 12. The search dropped 7 of the 40 beforehand, for lying over about 5 eV halfway or for sliding to another resting place. With no correction for the cell's size, it has the limiting hop's top at 0.43 eV. The lowest hops that this calculation left to the potential are one from form B to form B, in which the interstitial only turns in place, 2 atoms moving by 1.24 and 1.22 Å, with its top at 0.06 eV; one from form A to form B, in which the interstitial only turns in place, 2 atoms moving by 1.33 and 1.32 Å, at 0.08 eV; one from form C to form D, in which the interstitial only turns in place, 2 atoms moving by 1.52 and 1.10 Å, at 0.23 eV. Those with no finished band include one from form C to form D, in which 3 atoms move, by 2.56, 1.36 and 1.29 Å, whose roughly relaxed middle lies at 0.45 eV.", "Joining hops into one network in all three directions takes 1.05 eV, by a calculation that rests partly on structures which only the potential PET-MAD relaxed.", "The remaining notes are on the crystal's structure and ground state.", "Started from a learned potential's guess instead, DFT relaxes the crystal into another form, with space group P4/mmm and 25.28 Å³ per atom, which is 8 meV per atom lower."]}, "run_times": {"this_property": ["The learned potential PET-MAD, relaxations and nudged elastic bands for an interstitial's hops, then single points of the smaller cell in PET-OMat (73 atoms, at least 18 paths, minima and saddles relaxed again with 289 atoms): 41 min on 16 vCPUs (AMD EPYC).", "The learned potential PET-OMat, relaxations and nudged elastic bands for an interstitial's hops, then single points of the smaller cell in PET-MAD (73 atoms, at least 12 paths, minima and saddles relaxed again with 289 atoms): 11 min on 16 vCPUs (AMD EPYC).", "The learned potential PET-OMat, finite-difference Hessian to precondition DFT's steps, 10 runs (73 atoms): 36 to 46 s each on 4 vCPUs (AMD EPYC), summing to 6.9 min.", "r²SCAN single point, 20 runs (73 atoms, 36 k-points): 57 s to 5.2 min each on 16 vCPUs, summing to 46 min.", "Together these used 27 vCPU-hours."]}}